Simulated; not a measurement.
{"formula": "BaSnO3", "space_group": "Pm-3m", "property": "barrier to an ion's migration", "of": {"ion": "O", "charge": -2, "mechanism": "vacancy", "path": "the easiest"}, "method": {"name": "HSE06 in a supercell, on paths from nudged elastic bands in the learned potential PET-MAD", "program": "The DFT code, with UPET 0.3.1 and ASE 3.30 for the paths", "known_error": "In our tests on 21 barriers of charged defects in insulators, nearly all of them vacancies, HSE06 missed the measured one by 0.16 eV on average and was too low in 17, where r²SCAN missed by 0.13 eV."}, "notes": ["The barrier is the least energy, above the lowest form of one isolated vacancy, at which the hops that were found join into an endless path. The energy to make the vacancy, its binding to other defects, and zero-point motion are left out.", "The supercell has 80 atoms and repeats every 11.7 Å, with the crystal's lattice held. The vacancy is made by removing O²⁻, against a uniform background charge, so no polaron goes with it. The lattice is r²SCAN's, and HSE06's own could give another barrier. The potential has no notion of charge, so its own energies may be those of another charge.", "The potential's own figures and the size corrections come from structures that the learned potential PET-MAD relaxed and DFT didn't. The potential was trained on r²SCAN, and has no notion of charge.", "Each energy has its own size correction, for the strain between the defect and its periodic copies, which the potential finds in a cell of 320 atoms. By a sum over point charges, the charge's interaction with its copies makes the barrier too high by about 0.5 eV divided by the static permittivity, which wasn't calculated.", "HSE06 samples the supercell's whole zone with one special k-point.", "The search follows a limited number of forms and hops, and can miss a lower path.", "Fixed settings of the search for hops, unless a run says otherwise: BFGS relaxes the defect's forms to 0.015 eV/Å or for 150 steps, whichever comes first. Each hop is first relaxed halfway along, in up to 5 of the roomiest ways past the atoms in between. Only hops that may bear on a barrier, and a few more, get a band, by one of those ways. Another way gets one only if its middle lies below that band's top, so a lower way can be missed. A band starts with 5 to 9 images between its ends, and has springs of 1 eV/Å² and the improved tangent. FIRE moves it to 0.3 eV/Å or for 25 steps, and then, with its top image climbing and looser limits for the others, to 0.04 eV/Å or for 80 steps. A band that passes a resting place is split there. A top image that hasn't settled is then moved on its own, by BFGS. A hop is given up if its ends relax to other places, if over 0.12 eV/Å is left on its top image, or if an atom jumps over 2.2 Å between images. In a larger cell BFGS relaxes each form and saddle to 0.01 eV/Å or for 110 steps, with a saddle kept from moving along its unstable mode, or along its band if none is found. It counts as lost there if its fastest atom's distance to one of its 4 nearest neighbours changes by over 0.3 Å. Any band still running 120 minutes into the search is stopped, and so is any relaxation at 180 minutes.", "Fixed settings of the denser bands in PET-MAD: up to 12 hops that still have no saddle, and may decide the easiest path or the barrier that was asked for, get such bands from two starts, and keep the lower. Those have 7 to 35 images between their ends, whatever number the run has set, and springs of 5 eV/Å². FIRE moves them whole for up to 250 steps, and only then do their top images climb, by BFGS. They are given up 220 minutes into the search, and in this potential the search's other two limits on time are 180 minutes longer than usual.", "Fixed settings of DFT's correction of a hop: it takes up to 10 quasi-Newton steps, which start from the potential's force constants and move no atom over 0.2 Å. They end once the next is predicted to change the energy by under 0.02 eV, or 0.06 after the last that is allowed, and that change is added. A saddle whose first forces reach 0.15 eV/Å (rms) is also tested by a step off it, if any step is left. HSE06 takes its own such steps after the semilocal functional's, from that one's geometry and force constants wherever it has settled the cell.", "The values leave out spin–orbit coupling.", "The remaining notes are on the crystal's structure and ground state.", "The gap of an oxide of Zn, Cd, In or tetravalent Sn in r²SCAN is often half the real one."], "structure": {"cell": {"a": 4.131}, "sites": [["Ba", "1a", 0, 0, 0], ["Sn", "1b", 0.5, 0.5, 0.5], ["O", "3c", 0, 0.5, 0.5]], "relaxed_in": "r²SCAN", "starting_structure": "a calculated one from the Open Quantum Materials Database"}, "values": {"barrier_eV": 0.79, "path_crosses_the_crystal": "in all three directions", "hops_calculated_in_DFT": [{"between": "two O sites", "length_Å": 2.92, "direction": "along ⟨110⟩", "saddle_above_the_lowest_form_eV": 0.79}], "neighbours_of_the_moving_ion": {"at_the_limiting_saddle": "1 Sn at 1.91 Å and 2 Ba at 2.50 Å", "nearest_other_atom_there": "O at 2.81 Å", "nearest_Sn_there_had_they_not_moved": "1.71 Å", "nearest_Sn_when_it_is_on_its_lattice_site": "2 at 2.07 Å"}, "size_correction_in_the_barrier_eV": -0.03, "by_the_learned_potential_alone": {"barrier_eV": 0.97, "energies_along_the_limiting_hop_without_size_correction_eV": [0.0, 0.24, 0.77, 1.0, 0.76, 0.23, 0.0], "limiting_hop_bows_by_Å": 0.3}}, "ground_state": {"method": "r²SCAN", "program": "dft", "energy_above_hull_meV_per_atom": 0, "magnetic_order": "none"}, "notes_on_the_results": {"notes": ["For comparison, r²SCAN by the DFT code puts the limiting saddle 0.91 eV above the same form of the vacancy, with the same correction for the cell's size, where HSE06 has 0.79. r²SCAN's forces were already small for the vacancy and the saddle, which it left as the potential had relaxed them.", "On the vacancy as the potential had relaxed it, HSE06 found forces of 0.12 eV/Å (rms), and took 1 step, which moved atoms by up to 0.04 Å. On the saddle as the potential had relaxed it, HSE06 found forces of 0.11 eV/Å (rms), and took 1 step, which moved atoms by up to 0.06 Å.", "Of 3 candidate hops, the potential has a finished band for 1. Those with no finished band include one of 4.13 Å along ⟨100⟩, whose roughly relaxed middle lies at 4.19 eV.", "In the supercell the potential has 1.00 eV for the saddle that limits its own easiest path, and on the same structures, with no atom moved, a second potential, PET-OMat, has 0.99 eV.", "The remaining notes are on the crystal's structure and ground state.", "The crystal's relaxation began in space group I4/mcm with 10 atoms in the primitive cell, and ended within 0.03 Å of the higher symmetry of space group Pm-3m."]}, "run_times": {"this_property": ["HSE06 single point, 5 runs: from 6 s (5 atoms, 5×5×5 k-mesh) to 2.6 min (79 atoms, 1 k-point, charged cell) on 16 vCPUs (Intel Xeon), summing to 5.5 min.", "The learned potential PET-MAD, relaxations and nudged elastic bands for a vacancy's hops, then single points of the smaller cell in PET-OMat (79 atoms, at least 1 path, minima and saddles relaxed again with 319 atoms): 2.2 min on 16 vCPUs (AMD EPYC).", "The learned potential PET-MAD, finite-difference Hessian to precondition DFT's steps, 2 runs (79 atoms): 83 s to 1.8 min each on 4 vCPUs.", "r²SCAN single point, 2 runs (79 atoms, 1 k-point, charged cell): 41 to 43 s each on 4 vCPUs (Intel Xeon).", "Together these used 2.4 vCPU-hours."]}}